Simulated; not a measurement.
{"formula": "CaCuN", "space_group": "Cmcm", "property": "refractive index and optical absorption", "method": {"name": "r²SCAN by independent particles, moved to HSE06's gap, without excitons, local fields, phonons or spin–orbit coupling", "program": "dft", "known_error": "In our tests on 54 crystals with direct gaps over 1.2 eV, it missed the refractive index measured below the gap by 3% on average, while Abbe numbers were about a quarter too high, and absorption near the edge was often only half the measured."}, "notes": ["The onsets share the error of HSE06's gap. In our tests on 80 compounds of Cu or Ag, HSE06 missed the measured gap by 0.35 eV on average, and was usually too narrow.", "Coordinates of k are in the reciprocal axes of the conventional cell."], "caution": "Some of these results are doubtful; see the notes after them.", "structure": {"cell": {"a": 4.732, "b": 9.296, "c": 4.643}, "sites": [["Ca", "4c", 0, 0.2907, 0.25], ["Cu", "4a", 0, 0, 0], ["N", "4c", 0, 0.8411, 0.25]], "relaxed_in": "r²SCAN", "starting_structure": "a calculated one from the Open Quantum Materials Database"}, "values": {"refractive_index_at_long_wavelengths": 2.7, "electronic_permittivity": 7.57, "refractive_index_at_589_nm": 2.85, "refractive_index_at_589_nm_by_polarisation": {"along a": 2.34, "along b": 2.84, "along c": 3.37}, "birefringence_at_long_wavelengths": 1.23, "birefringence_at_589_nm": 1.028, "abbe_number": null, "onset_of_direct_absorption_at_1_per_μm_eV": 1.47, "onset_above_band_gap_eV": 0.11, "onset_of_direct_absorption_at_10_per_μm_eV": 1.56, "direct_absorption_at_589_nm_per_μm": 13, "efficiency_of_an_ideal_solar_cell_0.5_μm_thick_by_direct_absorption_percent": 29.4}, "ground_state": {"method": "r²SCAN", "program": "dft", "energy_above_hull_meV_per_atom": 78, "magnetic_order": "none"}, "notes_on_the_results": {"notes": ["Every transition is moved up by 0.86 eV, which makes the least direct gap 1.47 eV, as in HSE06. The band gap in HSE06 is 1.36 eV, and without phonons nothing is absorbed between the two.", "The transition across r²SCAN's least direct gap, at a point near k = (0, 0.08, 0), is allowed: its Kane energy 2|p|²/m is 2.07 eV, as a mean over polarisations (0.00 along a, 0.00 along b and 6.2 along c).", "Some polarisation reaches 1 per μm at 1.47 eV, and at 2.40 eV all of them do, a spread of 0.93 eV. By axis, it is first reached at 2.40 eV along a, 2.12 eV along b and 1.47 eV along c.", "Up to 8 eV, the mean ε₂, smoothed by 0.1 eV, has 5 peaks, of which the lowest in energy and the most prominent are 5.9 at 1.7 eV, 6.9 at 2.6 eV, 6.7 at 4.5 eV and 4.7 at 6.9 eV.", "Light of 589 nm lies above the direct gap, so the index there is the real part of a complex one, which we haven't tested and which can change fast with the wavelength. The mean index rises by 0.0888 from 656 to 486 nm, for an Abbe number of 20.8, which doesn't count, since the crystal absorbs at or near those wavelengths.", "The mean indices, the absorption, its onsets and the efficiency are from n and k averaged over the three principal polarisations, whose permittivities are the eigenvalues of the complex tensor. The electronic permittivity is the mean of those eigenvalues in the static limit, and so needn't be the mean index squared. At 589 nm the three polarisations have indices of 2.34, 2.84 and 3.37, and coefficients 4πk/λ of 0.71, 0.95 and 38 per μm. Where the polarisations differ much, a real film or powder can be far from their mean, depending on its grains' size and orientation.", "Sunlight (AM1.5G) offers 34.4 mA/cm² above the band gap of 1.36 eV, of which a film 500 nm thick on a mirror, with no reflection at its front, absorbs 30.1 by direct transitions. With only the radiative loss of a perfect absorber with that gap, a film's efficiency would be 29.4%. That is as uncertain as the absorption near the edge.", "The shift exceeds the gap that it corrects, so the strength of the absorption near the edge is uncertain.", "The remaining notes are on the crystal's structure and ground state.", "The crystal's relaxation began in space group Cmc2_1 with 6 atoms in the primitive cell, and ended within 0.03 Å of the higher symmetry of space group Cmcm.", "The crystal lies 78 meV per atom above another structure of this formula, one from Alexandria in space group P4_2/mmc.", "At its size, the gap in r²SCAN is typically 20 to 40% too narrow, by our tests, and can be under half the real one."]}, "run_times": {"this_property": ["HSE06 single point with band energies (6 atoms, 162 k-points, bands at 3 k-points): 11 s on 16 vCPUs (Intel Xeon).", "r²SCAN single point with independent-particle optics (6 atoms, 320 k-points, 160-point k-mesh for the optics, 66 bands, k·p interpolation between the k-points): 27 s on 4 vCPUs (Intel Xeon).", "r²SCAN single point with independent-particle optics (6 atoms, 320 k-points, 1 k-point for the optics, 19 empty bands): 14 s on 4 vCPUs (Intel Xeon).", "Together these used 5.7 vCPU-minutes."]}}